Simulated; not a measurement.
{"formula": "SrIrGaSn", "space_group": "R3m", "property": "orbital make-up of the electronic states", "method": {"name": "r²SCAN, with Löwdin's projections of the states", "program": "our DFT code", "known_error": "In our tests on 61 crystals, our DFT code and VASP agreed within 0.05 eV on a centre and 1 point on a share nine times in ten, but another choice of orbitals often changes a share by 10 to 60% of itself, and typically moves a centre by 0.1 eV, or by 0.3 for an early metal's d and 0.7 for a metal's p."}, "notes": ["Our DFT code projects the states on free atoms' orbitals, made orthogonal by Löwdin's method, and our own script averages over energy, so counts and shares are approximate.", "A shell's centre is the mean energy of the middle 80% of its filled states, over all its element's atoms, and its marks are the means around their 10% and 90% points. Its count includes its share of the bonds, so a formally empty shell has one too.", "Energies are from the Fermi level, and states are counted down to −12 eV, or −17 for Ga 4s, Ga 4p, Sn 5s and Sn 5p. A shell may have gaps between its marks, so its centre is a mean and needn't be a level. Weight in a distant band can pull a mark far out, and the centre too.", "Densities of states are of both spins, and are converged to about 5%, except beside narrow peaks and in dips. Those at the Fermi level are averaged over about 0.1 eV, so beside a steep edge they take in its tail.", "The rest of the states lies in shells that aren't named, such as most elements' outer s, or in no orbital, as between the atoms. Most metals' empty p shells aren't projected on, so their neighbours' counts and shares take in part of that weight.", "The empty d shell of Sr is projected on for the shares, and not for the counts.", "The d shell of Sr is wide enough to take in part of the neighbours' states, so its weight at the Fermi level can be too high.", "These states are calculated without spin–orbit coupling, which would split Ir 5d and Sn 5p."], "values": {"filled_shells": {"Ir 5d": {"electrons_per_atom": 8.3, "centre_eV": -2.45, "lower_mark_eV": -4.5, "upper_mark_eV": -1.1}, "Ga 4s": {"electrons_per_atom": 1.3, "centre_eV": -6.57, "lower_mark_eV": -9.5, "upper_mark_eV": -2.5}, "Ga 4p": {"electrons_per_atom": 2.3, "centre_eV": -3.07, "lower_mark_eV": -7.5, "upper_mark_eV": -0.5}, "Sn 5s": {"electrons_per_atom": 1.5, "centre_eV": -7.43, "lower_mark_eV": -9.8, "upper_mark_eV": -2.7}, "Sn 5p": {"electrons_per_atom": 2.8, "centre_eV": -2.91, "lower_mark_eV": -6.4, "upper_mark_eV": -0.5}}, "states_at_the_fermi_level_per_eV_per_atom": 0.63, "mean_states_per_eV_per_atom_in_ranges_from_the_fermi_level": {"−1.5 to 0 eV": 0.57, "−0.3 to 0 eV": 0.62, "0 to 0.3 eV": 0.72, "0 to 1.5 eV": 0.42}, "shares_at_the_fermi_level_percent": {"Sn 5p": 25, "Ir 5d": 24, "Sr 4d": 22, "Ga 4p": 19, "Ga 4s": 3, "Sn 5s": 1, "the rest": 7}, "states_at_the_fermi_level_per_eV_per_atom_of_its_element": {"Sr 4d": 0.54, "Ir 5d": 0.6, "Ga 4s": 0.064, "Ga 4p": 0.48, "Sn 5s": 0.022, "Sn 5p": 0.62}}, "structure": {"cell": {"a": 4.383, "c": 17.395}, "sites": [["Sr", "3a", 0, 0, 0], ["Ir", "3a", 0, 0, 0.1944], ["Ga", "3a", 0, 0, 0.5518], ["Sn", "3a", 0, 0, 0.7997]], "relaxed_in": "r²SCAN", "starting_structure": "a calculated one from the Alexandria database"}, "ground_state": {"method": "r²SCAN", "program": "our DFT code", "energy_above_hull_meV_per_atom": 89, "magnetic_order": "none"}, "notes_on_the_results": {"notes": ["Within 1.5 eV of the Fermi level the density of states, per eV and atom and averaged over about 0.1 eV, is highest (1.19) at −1.45 eV. It stays above half of that from −1.63 to −1.23 eV, which reaches beyond those 1.5 eV. Within 1.5 eV of the Fermi level it is lowest (0.20) at +0.90 eV."]}, "run_times": {"this_property": ["Our DFT code, r²SCAN single point with density of states, 2 runs (4 atoms, 10×10×10 k-mesh, 18×18×18 k-mesh for the density of states): 26 to 35 s each on 16 vCPUs.", "Of these, the runs added for the analysis of the shells (methods run: r²SCAN) used 6.9 vCPU-minutes.", "Of these, the runs added for the analysis of the Fermi level (methods run: r²SCAN) used 9.3 vCPU-minutes.", "A calculation may also rest on runs that weren't added for it."]}}